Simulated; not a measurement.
{"formula": "ZrTi4Se8", "space_group": "R-3m", "property": "electric field gradients and quadrupole couplings", "method": {"name": "r²SCAN", "program": "dft", "known_error": "In our tests on 74 crystals, none a known magnet or with a U, 83 quadrupole couplings lay typically 10% from the measured ones, but small ones can be far off, and in four salts with nearly degenerate d orbitals Fe's Mössbauer splittings were mostly 1.6 to 3 times too large."}, "notes": ["The gradients are for atoms at rest. Vzz is the tensor's principal value of largest size. A coupling is the size of eQVzz/h, for the isotope's tabulated quadrupole moment Q (Stone, IAEA, INDC(NDS)-0833, 2021). A site's number counts its element's sites in the structure's order.", "The gradients are those of the magnetic state, whose order, uneven filling of the orbitals or slight distortion can give a site a gradient or an asymmetry that the structure's symmetry forbids. Where it makes a site's atoms differ, the largest is given. An NQR line leaves out the hyperfine field of that order, which would split it.", "The remaining notes are on the crystal's structure and ground state.", "Without a U, r²SCAN can turn an insulating sulfide or selenide with moments into a metal, as r²SCAN did GaV₄S₈ in our tests, though most such metals had no gap in HSE06 either."], "caution": "Some of these results are doubtful; see the notes after them.", "values": {"sites": {"Zr": {"Vzz_1e21_V_per_m2": 1.83, "asymmetry": 0.0, "isotope": "91Zr", "quadrupole_coupling_size_MHz": 7.78, "highest_NQR_line_MHz": 2.33}, "Ti1": {"Vzz_1e21_V_per_m2": -1.33, "asymmetry": 0.0, "Vzz_axis": "along c", "isotope": "49Ti", "quadrupole_coupling_size_MHz": 7.93, "highest_NQR_line_MHz": 1.7}, "Ti2": {"Vzz_1e21_V_per_m2": 2.0, "asymmetry": 0.35, "Vzz_axis": "at right angles to c", "isotope": "49Ti", "quadrupole_coupling_size_MHz": 11.9, "highest_NQR_line_MHz": 2.52}, "Se1": {"Vzz_1e21_V_per_m2": -2.13, "asymmetry": 0.0}, "Se2": {"Vzz_1e21_V_per_m2": -1.1, "asymmetry": 0.21}}}, "structure": {"cell": {"a": 7.283, "c": 18.577}, "sites": [["Zr", "3a", 0, 0, 0], ["Ti", "3b", 0, 0, 0.5], ["Ti", "9d", 0.5, 0, 0.5], ["Se", "6c", 0, 0, 0.2452], ["Se", "18h", 0.1626, 0.8374, 0.5826]], "relaxed_in": "r²SCAN", "starting_structure": "a calculated one from the Alexandria database"}, "ground_state": {"method": "r²SCAN", "program": "dft", "energy_above_hull_meV_per_atom": 33, "magnetic_order": "ferrimagnetic", "kind_of_order_is_decided_in_this_method": false}, "notes_on_the_results": {"notes": ["At Ti1, a coarser mesh of k-points changes the gradient by 7%.", "At Zr, Se1 and Se2, a coarser mesh of k-points may change the gradient by up to a quarter, or by 0.04 × 10²¹ V/m² where it is small.", "The remaining notes are on the crystal's structure and ground state.", "The magnetic order is undecided, since the lowest states are too close to rank with confidence. DFT often gives a metal weak moments that the real one lacks, so this one's may not be real."]}, "run_times": {"this_property": ["r²SCAN single point with electric field gradients, 2 runs (13 atoms, spin-polarised): 34 s (7×7×7 k-mesh) and 61 s (9×9×9 k-mesh) on 16 vCPUs (AMD EPYC)."]}}